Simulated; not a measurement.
{"step": "Ir(EtCp)(chd)* → Ir(chd)* + (EtCp)*", "covered_by": "(EtCp)*, 3 in the cell, or 1.6 a nm²", "abbreviations": {"EtCp": "ethylcyclopentadienyl, C7H9", "chd": "1,3-cyclohexadiene, C6H8"}, "face": "Ir(211)", "about": "Part of a network of reactions for the thermal atomic layer deposition of Ir on itself. The slab was cut from the crystal at rev-vdW-DF2's lattice (a = 3.859 Å), and is 8.5 Å thick, with its lowest 50% of atoms held. It has (111) terraces three atoms wide, between (100) steps. In rev-vdW-DF2's tests of this slab with Cl, CO and an adatom, a finer k-mesh than the energies' moved an energy of adsorption by up to 0.008 eV (0.4%), a wider cell (where the site was the same) by 0.009 eV (0.5%), and more held layers by 0.02 eV (1.2%), where the percentages are of those energies' mean size.", "method": "Plane-wave PAW DFT in our DFT code. rev-vdW-DF2 made the structures and vibrations, from starts that learned potentials proposed, and r²SCAN+rVV10, optB88-vdW and RPBE are single points on those structures. optB88-vdW is close kin to rev-vdW-DF2, so their agreement shows little. RPBE has no dispersion, so it binds large fragments too weakly, to the slab and to each other. A star marks what is adsorbed. Energies are electronic, with no zero-point energy unless they say so. PET-MAD ran with D3 dispersion. The slab is Ir120, with its lowest 60 atoms held, in a cell of 1.82 nm² by 27.5 Å, with a dipole correction. Its k-mesh is 2×2 shifted for structures and 2×2 shifted for energies, which are extrapolated from a Gaussian smearing of 0.2 eV. Each energy had a search for lower electronic states. rev-vdW-DF2's also tested for a magnet, and the other methods have spin only where it found one. In a bond or a structure the slab's atoms are marked (s) and the layer's (l), and z is from the slab's highest atom under the layer alone. Atoms count as bonded within 1.22 times the sum of their covalent radii plus 0.1 Å, and hollows of different stacking aren't told apart. Wavenumbers are with the slab held still, so by the reduced mass the stretch of a bond to one of its atoms is too low, by up to about half where that atom is much the lighter. The layer is held still too, so the stretch of a heavy atom's bond to one of its light atoms can be several times too low. The layer's copies are spectators, and whatever the equation names is added to them. Every structure has that same count, which stay whole on the slab but are arranged anew, and its energy is taken against the layer alone, as its own search arranged it, which needn't be the lowest way. What is added can squeeze the spectators into the rest of a small cell, which can cost more than on a wide face at this coverage. Only a metal atom that is added, bare or in a complex, may bond to spectators, and not if one of its ligands is their like. Any other bond to one counts as another species, and so as another step. Whether such a layer would form, or last at a process's temperature, isn't tested here. Each reactant and product is at its lowest found, in a cell of its own with the whole layer. But Ir(EtCp)(chd)* was sought by landing the free molecule, so a lower form may lie behind a barrier. A path may pass through such a form, and the values still count from the given one.", "the_layer_alone_in_rev-vdW-DF2": {"copies_by_their_bonds": {"C to 1 Ir (×5)": 2, "C to 1 Ir (×4)": 1}}, "search": "The learned potential PET-MAD began 32 scans, tried tops in 64 further arrangements of the spectators, and refined the lowest. Another search began from a low pose of Ir(EtCp)(chd)* that DFT had relaxed. DFT tried only the lowest few paths, and a lower one may exist. Moves between sites, of the spectators too, are taken to be faster than the step.", "known_errors": ["Against 15 barriers of small molecules on Ru, Rh, Ir and NiAl, derived from measurements (three are those of functionals that match molecular beams, one of them RPBE), the mean absolute error was 0.41 eV (46% of the mean size) in rev-vdW-DF2, 0.50 (55%) in r²SCAN+rVV10, 0.35 (39%) in optB88-vdW and 0.16 (18%) in RPBE. On average rev-vdW-DF2 put the 7 from the gas 0.56 eV (77%) too low, the 5 splittings on the surface 0.29 eV (31%) too low and the 3 recombinations 0.28 eV (22%) too high. In rev-vdW-DF2, 29 differences between them of over 0.2 eV (0.87 on average) were 58% off, and 86% had the right sign. So rev-vdW-DF2 missed our pass mark (0.2 eV and 25%, with differences under 50% off and 85% right in sign). RPBE met it. Trends between faces are barely tested. No measured case had a halogen, a precursor or a large ligand, or was on Mo or a silicide.", "In all 26 whole reactions that were checked against tabulated enthalpies (of metal halides, carbonyls and RuO₄), all four methods put the way from the gaseous precursor to the film too far uphill, by a mean 1.6 to 1.9 eV a molecule (47% to 57% of the mean size). Their spread doesn't show this error, and how it's shared among the steps is unknown.", "That check is of clean faces. Among spectators only two values were checked, water's binding among O on Ru and CO's barrier to burning among O on Rh (with 0.44 of a layer, against the measured 0.5), and the mean absolute error was 0.18 eV (20% of the mean size) in rev-vdW-DF2, 0.33 (37%) in r²SCAN+rVV10, 0.18 (21%) in optB88-vdW and 0.27 (30%) in RPBE. These are too few for a pass.", "A lower arrangement may exist. A fragment that is no step's reactant has seldom had such a start.", "Of 161 random states and tops on covered faces, a search twice as long from another seed found one lower by over 0.1 eV for 29 (18%), by 1.12 eV at most, and only a higher one for 25. It found one for 1 of the 2 that had none.", "In 14 random cases with no spin in the narrower cells, VASP's r²SCAN+rVV10 gave the saddles' heights over their two ends within 0.008 eV of this program's on average (1.0% of their mean size), and 0.04 eV at worst."], "outcome": "The top is a saddle that was converged on DFT's forces, with a negative curvature along its mode. DFT relaxations from its two sides gave the structures before and after it. Those could stop at 0.05 eV/Å, so either may be a shelf and no true minimum.", "top_above_the_reactants_eV": {"covered": {"rev-vdW-DF2": 0.88, "r²SCAN+rVV10": 0.81, "optB88-vdW": 0.9, "RPBE": 0.82, "range": "0.09 eV, 11% of their mean size (0.09 eV without RPBE)"}, "clean": {"rev-vdW-DF2": 0.11, "r²SCAN+rVV10": 0.11, "optB88-vdW": 0.11, "RPBE": 0.08}}, "top_above_the_free_molecule_eV": {"covered": {"rev-vdW-DF2": -2.22, "r²SCAN+rVV10": -2.95, "optB88-vdW": -2.05, "RPBE": 2.13, "range": "5.08 eV, 217% of their mean size (0.90 eV without RPBE)", "signs": "differ, but only by RPBE's"}, "clean": {"rev-vdW-DF2": -4.86, "r²SCAN+rVV10": -5.58, "optB88-vdW": -4.73, "RPBE": -1.83}}, "rise_of_the_top_from_the_clean_face_eV": {"rev-vdW-DF2": 2.64, "r²SCAN+rVV10": 2.62, "optB88-vdW": 2.68, "RPBE": 3.95, "range": "1.33 eV, 45% of their mean size (0.06 eV without RPBE)", "signs": "agree"}, "entrance": "PET-MAD pressed the molecule through the layer onto the slab and lifted it off in several ways, and DFT relaxed only the highest point of the lowest one or two, with the height of its centre held and springs that keep its bonds from stretching far, which can raise it. A point whose layer then moved by over 0.8 Å is passed over, so the easiest way in may be lower. It lay 5.3 Å from the slab, and at -0.24 eV against the free molecule in rev-vdW-DF2. So no clear barrier over the gas was seen, but the potential may hide one further in.", "rates": {"about": "By transition-state theory, at kT/h over the highest in free energy of the top and the two sides, with no tunnelling, diffusion or count of equivalent paths. Where two fragments meet, a constant is per site, and is to be multiplied by both coverages. The adsorbate's atoms vibrate harmonically on a rigid slab, with imaginary modes and those under 50 cm⁻¹ raised to that, which understates the entropy of what is loosely bound. They leave out the layer's own vibrations and the entropy of its arrangements. The products apart have no energy here, so no rise to them is counted.", "°C": [200, 300, 400], "forward": {"rev-vdW-DF2_zero_point_change_to_the_top_eV": 0.02, "rev-vdW-DF2_prefactor_over_the_top_at_300_°C_per_s": "3.0e+13", "log10_rate_constant_per_s": {"rev-vdW-DF2": [3.9, 5.6, 6.8], "r²SCAN+rVV10": [4.6, 6.2, 7.3], "optB88-vdW": [3.6, 5.4, 6.6], "RPBE": [4.5, 6.1, 7.2], "range": [1.0, 0.8, 0.7], "range_without_RPBE": [1.0, 0.8, 0.7]}}, "from_the_gas": {"about": "Of an ideal gas that is trapped at every collision, and then either leaves or takes this step, on 15 sites a nm². It assumes a free way to where the path begins, which may be a ready hole in the layer, so the real chance may be orders of magnitude lower.", "collisions_per_site_and_s_at_10_Pa": [4200.0, 3800.0, 3500.0], "log10_chance_per_collision_if_the_way_in_is_free": {"rev-vdW-DF2": [0.0, 0.0, 0.0], "r²SCAN+rVV10": [0.0, 0.0, 0.0], "optB88-vdW": [0.0, 0.0, 0.0], "RPBE": [-30.4, -26.4, -23.6], "range": [30.4, 26.4, 23.6], "range_without_RPBE": [0.0, 0.0, 0.0]}}}, "in_rev-vdW-DF2": {"apart": {"Ir(EtCp)(chd)*": "Ir to 5 Ir; C to 1 Ir (×6)"}, "along_the_path": {"before": {"eV_against_the_top_on_the_structures_mesh": -0.18, "parting_Ir1–C12_Å": 2.25, "bonded": "Ir to 5 Ir; C to 1 Ir (×5)"}, "top": {"eV_against_the_top_on_the_structures_mesh": 0.0, "parting_Ir1–C12_Å": 2.58, "bonded": "Ir to 5 Ir; C to 1 Ir (×5)"}, "after": {"eV_against_the_top_on_the_structures_mesh": -0.29, "parting_Ir1–C12_Å": 2.89, "bonded": "Ir to 5 Ir; C to 1 Ir (×6)"}}, "at_the_top": {"bonds_to_the_slab_Å": {"Ir1–Ir(s)": [2.64, 2.71, 2.72, 2.73, 2.73], "C9–Ir(s)": [2.2], "C10–Ir(s)": [2.1], "C14–Ir(s)": [2.12], "C16–Ir(s)": [2.29], "C22–Ir(s)": [2.11]}, "own_bonds_Å": {"C2–C6": 1.53, "C6–C9": 1.52, "C9–C10": 1.53, "C10–C12": 1.49, "C12–C14": 1.5, "C9–C16": 1.48, "C14–C16": 1.44, "Ir1–C18": 2.15, "Ir1–C20": 2.23, "C18–C20": 1.42, "C20–C22": 1.48, "C22–C24": 1.53, "C24–C27": 1.53, "Ir1–C30": 2.19, "C18–C30": 1.44, "C27–C30": 1.52}, "bader_charge_e": -0.36, "bader_charges_e": {"Ir1": 0.21, "C2": 0.02, "C6": 0.07, "C9": -0.07, "C10": -0.09, "C12": -0.12, "C14": -0.09, "C16": -0.11, "C18": -0.1, "C20": -0.07, "C22": -0.1, "C24": 0.05, "C27": 0.05, "C30": -0.1}, "work_function_eV": {"the_layer_alone": 4.12, "with_it": 3.73}, "wavenumbers_cm-1": "91i 69 81 90 105 115 134 158 181 183 210 221 227 239 257 291 341 348 366 390 452 473 518 536 543 575 594 697 707 738 760 801 808 817 826 839 844 876 902 908 930 934 946 950 963 993 996 1020 1026 1035 1056 1072 1096 1109 1112 1155 1163 1182 1198 1234 1243 1260 1279 1291 1305 1312 1333 1339 1350 1381 1409 1414 1427 1429 1440 1448 2745 2866 2876 2911 2931 2941 2981 2981 2994 2998 3004 3041 3055 3073 3084 3101 3119", "to_the_nearest_spectators_Å": ["H11–H(l) 1.68", "H15–H(l) 1.84", "H23–H(l) 1.87"], "structure_Å": "Ir1 0.00 0.00 0.83; C2 1.43 4.18 4.08; H3 1.07 4.89 4.84; H4 2.24 3.58 4.53; H5 0.59 3.50 3.85; C6 1.91 4.92 2.83; H7 2.67 5.66 3.13; H8 1.09 5.51 2.39; C9 2.44 3.98 1.75; C10 1.40 2.97 1.27; H11 0.36 3.16 1.55; C12 1.84 1.60 1.66; H13 1.37 1.24 2.58; C14 3.32 1.74 1.87; H15 3.87 1.03 2.47; C16 3.63 3.14 1.98; H17 4.51 3.47 2.55; C18 0.36 -0.75 2.81; H19 1.36 -0.56 3.21; C20 0.09 -1.89 2.01; H21 0.90 -2.56 1.72; C22 -1.30 -2.40 1.91; H23 -1.27 -3.52 1.97; C24 -2.22 -1.85 3.00; H25 -1.91 -2.30 3.96; H26 -3.26 -2.15 2.82; C27 -2.13 -0.32 3.12; H28 -2.84 0.15 2.41; H29 -2.46 -0.02 4.13; C30 -0.73 0.19 2.88; H31 -0.51 1.17 3.34; Ir(s) -0.21 1.34 -1.44; Ir(s) 0.36 -1.34 -1.50; Ir(s) 2.21 0.44 -0.70; Ir(s) -2.43 0.86 -0.08; Ir(s) -1.88 -1.78 -0.02; Ir(s) 3.42 4.89 0.01; Ir(s) 1.65 3.12 -0.81; Ir(s) 4.16 2.18 -0.03; H(l) -0.51 4.59 1.34; H(l) 3.45 -0.76 2.46; H(l) -2.03 -5.15 2.46"}}, "notes": ["Ir(EtCp)(chd)* is bound differently on the clean face (Ir to 5 Ir; C to 1 Ir (×5)), so the two faces' values are of unlike states.", "In RPBE the reactant lies above the free molecule at this structure, so barriers and rates from that state mean little there."], "doubts": ["Some of these results are doubtful; see the notes after them."], "notes_on_the_results": {"doubts": ["Ir(EtCp)(chd)* has a ring that lies on the surface, and holds its Ir by only one carbon, so it's well on the way to splitting.", "Ir(EtCp)(chd)* on the clean face has a ring that lies on the slab, and holds its Ir by only one carbon, so it's well on the way to splitting."]}, "run_times": ["a search for a fragment's layers with the learned potential PET-MAD (280 atoms): 9,107 s on 16 vCPUs (Intel Xeon).", "anneals by molecular dynamics, and relaxations with a learned potential, and not DFT (168 atoms): 125 s on one shared H100.", "relaxations with a learned potential, and not DFT (168 atoms): 2 s on one shared H100.", "rev-vdW-DF2 relaxation of a slab in our DFT code, 4 runs (168 atoms): 484 to 1,137 s each on 16 vCPUs (AMD EPYC).", "rev-vdW-DF2 single point on a slab in our DFT code, with a search for lower electronic states, 4 runs (168 to 199 atoms): 88 to 740 s each on 16 vCPUs (AMD EPYC, Intel Xeon).", "a search for a fragment's poses with the learned potential PET-MAD (151 atoms): 2,101 s on 16 vCPUs (AMD EPYC).", "a search for a step's saddles with the learned potential PET-MAD, 3 runs (151 to 199 atoms): 1,944 to 5,842 s each on 16 vCPUs (AMD EPYC, Intel Xeon).", "a search for a fragment's poses among spectators with the learned potential PET-MAD (199 atoms): 3,685 s on 16 vCPUs (Intel Xeon).", "rev-vdW-DF2 search for a saddle and its ends in our DFT code, with the learned potential PET-MAD choosing the steps, 2 runs (199 atoms): 2,090 to 7,591 s each on 16 vCPUs (Intel Xeon).", "r²SCAN+rVV10 single point on a slab in our DFT code, with a search for lower electronic states, 2 runs (168 to 199 atoms): 448 to 580 s each on 16 vCPUs (AMD EPYC, Intel Xeon).", "optB88-vdW single point on a slab in our DFT code, with a search for lower electronic states, 2 runs (168 to 199 atoms): 137 to 255 s each on 16 vCPUs (Intel Xeon).", "RPBE single point on a slab in our DFT code, with a search for lower electronic states, 2 runs (168 to 199 atoms): 94 to 138 s each on 16 vCPUs (AMD EPYC, Intel Xeon).", "rev-vdW-DF2 force constants of an adsorbate by finite differences in our DFT code, 6 runs (199 atoms): 1,422 to 2,704 s each on 16 vCPUs (AMD EPYC, Intel Xeon)."]}